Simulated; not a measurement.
{"formula": "Sc2CrRu5B2", "space_group": "P4/mbm", "property": "electric field gradients and quadrupole couplings", "method": {"name": "r²SCAN", "program": "dft", "known_error": "In our tests on 74 crystals, 83 quadrupole couplings of various elements lay typically 10% from the measured ones, and within 25% four times in five, though small ones can be far off."}, "notes": ["The gradients are for atoms at rest. Vzz is the tensor's principal value of largest size. A coupling is the size of eQVzz/h, for the isotope's tabulated quadrupole moment Q (Stone, IAEA, INDC(NDS)-0833, 2021). A site's number counts its element's sites in the structure's order."], "caution": "Some of these results are doubtful; see the notes after them.", "structure": {"cell": {"a": 9.265, "c": 2.989}, "sites": [["Sc", "4g", 0.1742, 0.6742, 0], ["Cr", "2a", 0, 0, 0], ["Ru", "2c", 0, 0.5, 0.5], ["Ru", "8j", 0.0702, 0.2102, 0.5], ["B", "4g", 0.3765, 0.8765, 0]], "relaxed_in": "r²SCAN", "starting_structure": "a calculated one from the Alexandria database"}, "values": {"sites": {"Sc": {"Vzz_1e21_V_per_m2": 2.36, "asymmetry": 0.98, "isotope": "45Sc", "quadrupole_coupling_size_MHz": 12.5, "highest_NQR_line_MHz": 2.41}, "Cr": {"Vzz_1e21_V_per_m2": -0.81, "asymmetry": 0.0, "isotope": "53Cr", "quadrupole_coupling_size_MHz": 2.93, "highest_NQR_line_MHz": 1.47}, "Ru1": {"Vzz_1e21_V_per_m2": -6.56, "asymmetry": 0.72, "isotope": "101Ru", "quadrupole_coupling_size_MHz": 73.0, "highest_NQR_line_MHz": 20.2}, "Ru2": {"Vzz_1e21_V_per_m2": -3.17, "asymmetry": 0.02, "isotope": "101Ru", "quadrupole_coupling_size_MHz": 35.3, "highest_NQR_line_MHz": 10.6}, "B": {"Vzz_1e21_V_per_m2": 0.04, "asymmetry": 0.59, "Vzz_axis": "at right angles to c", "isotope": "11B", "quadrupole_coupling_size_MHz": 0.04, "highest_NQR_line_MHz": 0.021}}}, "ground_state": {"method": "r²SCAN", "program": "dft", "energy_above_hull_meV_per_atom": 0, "magnetic_order": "none"}, "notes_on_the_results": {"notes": ["By Löwdin's projections, B's p orbital along the axis of Vzz holds 0.88 electrons, and the two across it 0.86 each on average. These counts move charge from anions to cations, so they compare only between sites with like neighbours, and to about 0.03 electron. In our tests an imbalance of under 0.2 electron followed the gradient poorly.", "At Sc, Cr, Ru1 and Ru2, a coarser mesh of k-points may change the gradient by up to a quarter, or by 0.04 × 10²¹ V/m² where it is small.", "Where the asymmetry is near 1, Vzz's sign and axis say little."]}, "run_times": {"this_property": ["r²SCAN single point with electric field gradients, 2 runs (20 atoms): 20 s (352 k-points) and 29 s (700 k-points) on 16 vCPUs (AMD EPYC).", "r²SCAN single point (20 atoms, 352 k-points): 20 s on 16 vCPUs (AMD EPYC).", "Together these used 18 vCPU-minutes."]}}